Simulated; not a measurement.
{"formula": "YRu2Ge2B", "space_group": "P4/mmm", "property": "electric field gradients and quadrupole couplings", "method": {"name": "r²SCAN", "program": "dft", "known_error": "In our tests on 74 crystals, 83 quadrupole couplings of various elements lay typically 10% from the measured ones, and within 25% four times in five, though small ones can be far off."}, "notes": ["The gradients are for atoms at rest. Vzz is the tensor's principal value of largest size. A coupling is the size of eQVzz/h, for the isotope's tabulated quadrupole moment Q (Stone, IAEA, INDC(NDS)-0833, 2021)."], "caution": "Some of these results are doubtful; see the notes after them.", "values": {"sites": {"Y": {"Vzz_1e21_V_per_m2": -3.46, "asymmetry": 0.0}, "Ru": {"Vzz_1e21_V_per_m2": 4.03, "asymmetry": 0.7, "isotope": "101Ru", "quadrupole_coupling_size_MHz": 44.9, "highest_NQR_line_MHz": 12.5}, "Ge": {"Vzz_1e21_V_per_m2": 3.17, "asymmetry": 0.0, "isotope": "73Ge", "quadrupole_coupling_size_MHz": 15.0, "highest_NQR_line_MHz": 2.51}, "B": {"Vzz_1e21_V_per_m2": 1.48, "asymmetry": 0.0, "Vzz_axis": "along c", "isotope": "11B", "quadrupole_coupling_size_MHz": 1.45, "highest_NQR_line_MHz": 0.724}}}, "structure": {"cell": {"a": 4.135, "c": 5.447}, "sites": [["Y", "1a", 0, 0, 0], ["Ru", "2e", 0, 0.5, 0.5], ["Ge", "2h", 0.5, 0.5, 0.2213], ["B", "1b", 0, 0, 0.5]], "relaxed_in": "r²SCAN", "starting_structure": "a calculated one from the Alexandria database"}, "ground_state": {"method": "r²SCAN", "program": "dft", "energy_above_hull_meV_per_atom": 91, "magnetic_order": "none"}, "notes_on_the_results": {"notes": ["By Löwdin's projections, B's p orbital along the axis of Vzz holds 0.70 electrons, and the two across it 0.86 each on average. These counts move charge from anions to cations, so they compare only between sites with like neighbours, and to about 0.03 electron. In our tests an imbalance of under 0.2 electron followed the gradient poorly.", "At Y, Ru and Ge, a coarser mesh of k-points may change the gradient by up to a quarter, or by 0.04 × 10²¹ V/m² where it is small."]}, "run_times": {"this_property": ["r²SCAN single point with electric field gradients (6 atoms, 4,312 k-points): 10 s on 16 vCPUs (Intel Xeon).", "r²SCAN single point with electric field gradients (6 atoms, 1,936 k-points): 24 s on 4 vCPUs (Intel Xeon).", "r²SCAN single point (6 atoms, 972 k-points): 22 s on 4 vCPUs (Intel Xeon).", "Together these used 5.7 vCPU-minutes."]}}